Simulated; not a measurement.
{"formula": "Cs3TiBr6", "space_group": "C2/c", "property": "magnetic ground state among collinear orders", "method": {"name": "r²SCAN+U+rVV10 (U = 1.4 eV on Ti)", "program": "dft", "known_error": "On oxides and halides with a U in our tests, it told rightly whether a magnet has a net moment or is an antiferromagnet in 158 of 184, missed measured ordered moments by 0.3 μB on average, and gave an order to 10 of 11 that really have none. Its competing phases and elements may have used any of our builds. Put on one zero, their energies agreed within 0.13 meV per atom in nine of ten, but about one magnetic run in fifty ended in another state."}, "notes": ["The moments are spins alone, and a site's is that within a sphere whose radius is about 0.4 of its atom's shortest bond.", "The crystal's structure is within 0.1 Å of space group R-3c.", "In our tests on five chlorides and bromides, the gap in r²SCAN with a U was up to 1.5 eV too narrow.", "A U can give moments to a compound with one d electron that really has none, as it does the metal SrVO₃, and VO₂, whose ions really pair.", "With a U, an order of the d orbitals can distort a crystal far more than it really does."], "caution": "Some of these results are doubtful; see the notes after them.", "values": {"magnetic_order": "ferromagnetic", "kind_of_order_is_decided_in_this_method": false, "net_moment_μB_per_formula_unit": 1.0, "magnetisation_T": 0.029, "site_moments_μB": {"Ti": 0.89}, "list_of_orders": [{"order": "parallel spins", "energy_meV_per_magnetic_atom": 0}, {"order": "spins opposed in 1/3 of the Ti–Ti pairs at 8.07 Å", "energy_meV_per_magnetic_atom": 0.0}, {"order": "spins opposed in 2/3 of the Ti–Ti pairs at 8.07 Å", "energy_meV_per_magnetic_atom": 0.0}, {"order": "spins opposed in half of the Ti–Ti pairs at 8.07 Å", "energy_meV_per_magnetic_atom": 0.0}, {"order": "spins opposed in all of the Ti–Ti pairs at 8.07 Å", "energy_meV_per_magnetic_atom": 0.1}]}, "structure": {"cell": {"a": 13.192, "b": 13.16, "c": 9.356, "beta": 90.21}, "sites": [["Cs", "4e", 0, 0.1085, 0.25], ["Cs", "8f", 0.1802, 0.4288, 0.3909], ["Ti", "4c", 0.25, 0.25, 0], ["Br", "8f", 0.079, 0.3412, 0.0564], ["Br", "8f", 0.1461, 0.0912, 0.9205], ["Br", "8f", 0.239, 0.3196, 0.7365]], "relaxed_in": "r²SCAN+U+rVV10 (U = 1.4 eV on Ti)", "starting_structure": "a calculated one from the Alexandria database"}, "ground_state": {"method": "r²SCAN+U+rVV10", "program": "dft", "energy_above_hull_meV_per_atom": 31}, "notes_on_the_results": {"notes": ["By their coarse meshes of k-points, the list's energies can be several meV off.", "The crystal's relaxation began in space group R-3c with 20 atoms in the primitive cell, and didn't keep that symmetry.", "The magnetic order is undecided, since the lowest states are too close to rank with confidence. One of them has opposed spins and no net moment, and the values are for another. The spins lie 8.1 Å or more apart and hardly couple, so they would be paramagnetic at all but the lowest temperatures.", "This is the lowest state found from eight collinear starts. The list's distances and energies, per Ti, are from rougher runs with fewer k-points, on the structure relaxed from parallel spins. In the rougher runs, an opposed order at +0.1 meV per Ti has a gap in r²SCAN+U+rVV10 that is 0.07 eV wider than parallel spins'. The list leaves out the state without moments, which lies at +955.", "The electrons with a U may settle in several states, and this is the lowest that a search found in this cell. The orbitals with a U have less symmetry than the starting structure, and the atoms were free to follow. A run that starts from free atoms' orbitals, with high parallel spins, ends instead in a metal. That lies 44 meV per atom above the lowest state that a search of the orbitals finds, with both on a starting guess that a learned potential had relaxed and DFT hadn't."]}}